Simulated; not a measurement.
{"material": "amorphous SiO₂/largely crystalline HfO₂ with an oxide layer of 75% La and 25% Zr", "family": "dipole layers between amorphous silica and largely crystalline hafnia", "design": {"dopant": "La", "codopant": "Zr", "share": 25}, "added_cations_1e14_per_cm2": {"La": 5.44, "Zr": 1.81}, "method": "Learned potentials made this structure. NEP89 quenched the two films, and PET-MAD relaxed them, and then, with every mass set to 25 u, melted the middle of the stack at 5000 K, held it at 3200 K for 4.5 ps, cooled it to 1400 K in 9 ps and then to 100 K, and relaxed it. r²SCAN at 500 eV (PAW, Γ point, dipole correction) then relaxed it for up to 12 steps, towards 0.12 eV/Å. Atoms tagged 0 stayed where the potentials put them, and those tagged 2 moved as one body. The undoped stacks' and crystalline oxides' values were calculated beforehand in the DFT code, with the same PAW files. A threshold shift is the vacuum step of a blank, which is the same stack with a layer of HfO₂, less this stack's.", "check_against_measurements": "This method missed its check: for six elements, differences between mean shifts were 0.32 V off, where 0.25 was allowed and predicting no change gives 0.44. That supports a large change's direction, and not its size. The other quantities are unchecked. No measured shift was compared for Zr.", "limits": "There is no silicon channel, gate metal or fixed charge, and the layer was put at the interface by hand. The potentials have no explicit long-range electrostatics. PET-MAD's energies favour large dipoles more than r²SCAN's do, so it probably exaggerates differences between layers. The slab's free faces can set its gap. The melt's height is fixed by an assumed volume for each oxide, which the added thickness mostly repeats.", "note": "This is one small glass. Its step scatters from glass to glass by 0.6 to 1.2 V, depending on the layer, so only the mean of many is a prediction. A state's shares are as the DFT code divides it among the atoms, and another division would give other shares.", "zero_of_the_shifts": "The blank only adds HfO₂ to HfO₂, which should shift nothing, yet its vacuum step lies 0.26 ± 0.05 V from that of the stack with no layer, for an unknown cause. So the zero of these shifts is unsure by about that much, and those from the blank were mostly more negative than the measured ones.", "threshold_shift_of_all_cells_V": {"mean": -0.582, "standard_error": 0.071, "cells": 128, "mean_from_the_stack_with_no_layer": -0.317}, "r2SCAN": {"vacuum_step_hafnia_less_silica_eV": -1.52, "slab_gap_eV": 3.573, "highest_filled_state_shares": {"Si": 0.02, "O": 0.95, "Hf": 0.0, "La": 0.02, "Zr": 0.0}, "lowest_empty_state_shares": {"Si": 0.0, "O": 0.45, "Hf": 0.54, "La": 0.0, "Zr": 0.0}, "threshold_shift_V": 0.359, "largest_force_left_eV_per_angstrom": 0.099, "dopants": {"La": {"effective_coordination_number": 5.07, "oxygen_bond_angstrom": 2.432, "share_of_its_oxygens_on_Si": 0.63, "share_of_its_oxygens_on_Hf": 0.44}, "Zr": {"effective_coordination_number": 5.16, "oxygen_bond_angstrom": 2.099, "share_of_its_oxygens_on_Si": 0.18, "share_of_its_oxygens_on_Hf": 0.82}}, "Si_O_Si_bridges": 39, "oxygens_on_one_Si": 18, "O_O_bonds": 0}, "structure_from_the_learned_potentials": {"cell_angstrom": [10.5, 10.5, 30.0], "elements": "Si Si O O Si O Si O Si Si O O O O O O Si O O Si O O Si O O O O O Si O O O O Si O O Si Si O O Si O Si Si O O Si Si O O O O O O Si O O O O O O O Si O O Si O Si Si O O Si O O O O O O Hf O Hf O O O Hf O O O O O O O Hf O O Hf O O O Hf O Hf Hf Hf Hf O Hf O Hf Hf O Hf O O O O O Hf O O Hf Hf O O Hf Hf O O O O O O O O O Hf Hf O O O Hf O Hf Hf O La O O O O O O Zr O O La La O O O Zr La La La O", "tags": "010100001110000111011110010011111110011000011100010101100011100111101110222111122111211111221222111121221221211221212112212121111211122211211112111111111111111111111", "positions_angstrom": [[4.026, 0.804, 6.283], [2.197, 10.21, 13.806], [7.85, 9.579, 5.437], [7.939, 6.06, 10.065], [6.425, 9.243, 6.195], [7.815, 1.216, 8.651], [9.622, 6.257, 6.112], [5.628, 2.714, 8.93], [4.672, 7.82, 11.126], [2.625, 2.589, 10.8], [3.344, 4.905, 13.55], [0.784, 2.546, 5.592], [5.471, 4.987, 5.643], [0.204, 5.222, 5.412], [9.85, 6.064, 7.731], [8.406, 8.52, 12.444], [6.938, 2.089, 9.725], [2.215, 9.948, 9.733], [6.724, 6.075, 7.704], [6.51, 6.288, 9.309], [10.119, 4.477, 9.761], [3.578, 3.76, 10.312], [1.846, 4.685, 13.032], [9.876, 7.841, 5.765], [8.093, 5.905, 5.603], [4.503, 9.503, 11.07], [2.8, 4.302, 5.531], [1.184, 4.244, 7.605], [8.697, 4.68, 10.548], [6.602, 1.19, 11.005], [1.425, 6.285, 9.429], [1.891, 1.981, 9.473], [3.776, 0.008, 14.048], [4.71, 3.992, 9.204], [5.603, 5.102, 9.901], [3.598, 0.368, 7.816], [8.024, 10.09, 8.56], [1.479, 6.997, 10.912], [5.504, 7.589, 12.469], [4.524, 2.376, 6.127], [1.084, 0.961, 5.895], [5.212, 10.276, 5.811], [9.383, 9.387, 6.007], [9.41, 9.11, 11.287], [1.28, 5.92, 12.118], [3.372, 1.277, 11.387], [1.238, 4.073, 5.993], [2.177, 0.593, 8.605], [4.113, 4.438, 7.784], [4.232, 7.96, 16.075], [6.049, 7.687, 5.796], [5.631, 7.566, 9.797], [2.629, 0.649, 5.414], [8.378, 9.341, 9.967], [7.187, 2.756, 14.69], [6.734, 9.429, 7.797], [9.28, 9.691, 7.612], [1.032, 0.646, 7.483], [7.885, 3.329, 10.159], [1.71, 3.311, 11.96], [0.209, 8.061, 10.989], [10.432, 10.447, 5.314], [4.257, 4.004, 6.226], [1.492, 9.025, 14.705], [8.93, 4.66, 12.13], [3.029, 10.198, 11.118], [2.093, 9.648, 12.281], [0.467, 5.274, 8.625], [5.775, 8.184, 16.567], [9.834, 0.126, 11.678], [3.087, 7.403, 10.974], [6.55, 6.152, 6.11], [5.491, 9.804, 23.874], [7.957, 8.384, 22.532], [2.942, 9.927, 23.988], [8.698, 2.283, 14.281], [1.345, 6.507, 20.203], [0.164, 1.252, 21.928], [2.522, 6.308, 18.553], [10.464, 9.955, 24.03], [9.793, 1.381, 23.678], [0.197, 8.262, 21.957], [1.299, 10.03, 20.268], [6.654, 6.609, 20.374], [9.56, 4.718, 23.545], [2.841, 10.29, 16.63], [4.018, 1.344, 18.338], [0.777, 9.543, 17.787], [8.627, 8.391, 18.24], [9.284, 10.156, 19.934], [3.053, 6.585, 23.915], [7.981, 4.532, 22.361], [5.231, 1.287, 19.957], [0.557, 3.044, 23.824], [8.426, 6.41, 24.005], [6.713, 9.989, 22.305], [1.392, 1.558, 18.354], [9.164, 1.161, 17.878], [5.458, 4.884, 21.915], [2.87, 3.116, 18.39], [5.521, 1.328, 22.069], [4.963, 8.25, 19.836], [4.196, 8.267, 23.426], [1.886, 3.04, 22.299], [7.8, 10.278, 18.494], [2.709, 8.294, 22.012], [1.598, 9.99, 22.381], [6.682, 4.281, 14.363], [4.248, 1.081, 23.678], [10.451, 1.361, 19.798], [9.222, 5.098, 18.022], [9.618, 8.06, 23.583], [0.366, 6.47, 23.887], [5.405, 8.325, 21.817], [2.786, 4.832, 22.071], [0.74, 7.164, 17.794], [5.774, 1.771, 24.686], [5.266, 4.938, 19.86], [5.942, 7.553, 18.13], [8.644, 2.99, 24.387], [6.922, 6.359, 22.488], [10.47, 4.815, 19.8], [8.032, 0.9, 22.957], [6.827, 4.591, 18.632], [4.316, 4.968, 23.58], [2.09, 8.345, 16.43], [3.071, 2.945, 16.433], [4.073, 10.076, 20.09], [4.371, 3.128, 20.064], [3.472, 3.045, 23.749], [1.418, 3.061, 20.312], [0.195, 4.818, 21.891], [3.994, 4.888, 18.152], [5.545, 6.797, 23.862], [2.726, 1.176, 22.157], [1.68, 6.494, 22.317], [8.264, 3.149, 17.846], [6.566, 9.912, 20.161], [6.004, 4.323, 24.366], [6.859, 1.661, 18.907], [2.584, 10.324, 18.643], [4.002, 6.514, 20.089], [10.445, 8.388, 19.39], [6.833, 2.838, 23.447], [9.953, 3.295, 16.568], [4.46, 5.405, 15.374], [6.603, 7.183, 15.606], [9.51, 6.251, 15.302], [2.321, 6.205, 16.248], [1.346, 4.586, 18.272], [1.232, 1.029, 13.976], [6.214, 1.549, 14.124], [0.294, 5.174, 16.169], [7.004, 2.642, 16.341], [9.331, 3.064, 19.733], [4.632, 1.148, 15.889], [7.948, 6.363, 13.632], [0.852, 4.321, 14.263], [6.298, 9.736, 16.902], [9.333, 6.623, 20.035], [7.859, 6.508, 18.662], [0.467, 1.292, 16.146], [6.359, 10.174, 12.582], [10.003, 2.211, 12.501], [3.156, 8.297, 18.475]]}, "structure_after_r2SCAN": {"cell_angstrom": [10.5, 10.5, 30.0], "elements": "Si Si O O Si O Si O Si Si O O O O O O Si O O Si O O Si O O O O O Si O O O O Si O O Si Si O O Si O Si Si O O Si Si O O O O O O Si O O O O O O O Si O O Si O Si Si O O Si O O O O O O Hf O Hf O O O Hf O O O O O O O Hf O O Hf O O O Hf O Hf Hf Hf Hf O Hf O Hf Hf O Hf O O O O O Hf O O Hf Hf O O Hf Hf O O O O O O O O O Hf Hf O O O Hf O Hf Hf O La O O O O O O Zr O O La La O O O Zr La La La O", "tags": "010100001110000111011110010011111110011000011100010101100011100111101110222111122111211111221222111121221221211221212112212121111211122211211112111111111111111111111", "positions_angstrom": [[4.026, 0.804, 6.283], [1.981, 10.057, 13.701], [7.85, 9.579, 5.437], [7.913, 6.1, 10.066], [6.425, 9.243, 6.195], [7.815, 1.216, 8.651], [9.622, 6.257, 6.112], [5.628, 2.714, 8.93], [4.644, 7.798, 11.077], [2.609, 2.562, 10.779], [3.222, 4.798, 13.45], [0.784, 2.546, 5.592], [5.471, 4.987, 5.643], [0.204, 5.222, 5.412], [9.85, 6.064, 7.731], [8.41, 8.458, 12.413], [6.951, 2.119, 9.693], [2.204, 9.926, 9.699], [6.724, 6.075, 7.704], [6.484, 6.299, 9.293], [10.125, 4.519, 9.786], [3.591, 3.722, 10.327], [1.724, 4.614, 12.939], [9.876, 7.841, 5.765], [8.093, 5.905, 5.603], [4.458, 9.473, 11.065], [2.8, 4.302, 5.531], [1.184, 4.244, 7.605], [8.676, 4.712, 10.509], [6.654, 1.257, 10.999], [1.464, 6.273, 9.391], [1.894, 1.983, 9.44], [3.551, -0.222, 13.981], [4.705, 3.989, 9.208], [5.591, 5.107, 9.905], [3.598, 0.368, 7.816], [8.024, 10.09, 8.56], [1.461, 6.972, 10.876], [5.554, 7.549, 12.369], [4.524, 2.376, 6.127], [1.084, 0.961, 5.895], [5.212, 10.276, 5.811], [9.383, 9.387, 6.007], [9.398, 9.049, 11.245], [1.208, 5.897, 12.072], [3.3, 1.24, 11.406], [1.238, 4.073, 5.993], [2.177, 0.593, 8.605], [4.113, 4.438, 7.784], [3.995, 7.765, 15.897], [6.049, 7.687, 5.796], [5.57, 7.571, 9.724], [2.629, 0.649, 5.414], [8.314, 9.31, 9.965], [6.957, 2.566, 14.475], [6.734, 9.429, 7.797], [9.28, 9.691, 7.612], [1.032, 0.646, 7.483], [7.9, 3.372, 10.051], [1.616, 3.278, 11.863], [0.169, 8.011, 10.899], [10.432, 10.447, 5.314], [4.257, 4.004, 6.226], [1.196, 8.87, 14.544], [8.843, 4.63, 12.096], [2.983, 10.166, 11.105], [1.956, 9.561, 12.161], [0.467, 5.274, 8.625], [5.526, 7.94, 16.408], [9.797, 0.073, 11.616], [3.072, 7.355, 10.985], [6.55, 6.152, 6.11], [5.218, 9.548, 23.672], [7.684, 8.128, 22.329], [2.668, 9.671, 23.785], [8.442, 2.026, 14.048], [1.076, 6.236, 20.014], [-0.118, 1.003, 21.729], [2.26, 6.084, 18.372], [10.191, 9.699, 23.828], [9.52, 1.125, 23.475], [-0.078, 7.996, 21.757], [1.02, 9.795, 20.069], [6.404, 6.342, 20.176], [9.287, 4.462, 23.342], [2.558, 10.064, 16.457], [3.75, 1.09, 18.153], [0.497, 9.312, 17.586], [8.378, 8.153, 18.036], [9.005, 9.921, 19.757], [2.779, 6.329, 23.713], [7.708, 4.276, 22.158], [4.967, 1.048, 19.759], [0.283, 2.788, 23.622], [8.153, 6.154, 23.803], [6.439, 9.733, 22.102], [1.139, 1.347, 18.122], [8.879, 0.904, 17.699], [5.192, 4.621, 21.716], [2.669, 2.885, 18.145], [5.248, 1.072, 21.866], [4.66, 8.022, 19.66], [3.923, 8.011, 23.223], [1.613, 2.784, 22.096], [7.527, 10.028, 18.328], [2.436, 8.038, 21.809], [1.324, 9.734, 22.179], [6.496, 4.092, 14.145], [3.975, 0.825, 23.476], [10.193, 1.13, 19.589], [8.982, 4.851, 17.827], [9.345, 7.804, 23.38], [0.093, 6.214, 23.684], [5.138, 8.064, 21.628], [2.513, 4.576, 21.868], [0.474, 6.93, 17.619], [5.5, 1.515, 24.484], [5.023, 4.719, 19.656], [5.662, 7.353, 17.984], [8.37, 2.734, 24.184], [6.649, 6.103, 22.286], [10.211, 4.563, 19.595], [7.758, 0.644, 22.754], [6.564, 4.371, 18.39], [4.042, 4.712, 23.377], [1.852, 8.108, 16.226], [3.09, 2.83, 16.237], [3.792, 9.849, 19.92], [4.125, 2.898, 19.84], [3.199, 2.789, 23.546], [1.126, 2.797, 20.125], [-0.084, 4.566, 21.692], [3.755, 4.697, 17.983], [5.271, 6.541, 23.66], [2.453, 0.92, 21.954], [1.406, 6.238, 22.115], [8.027, 2.917, 17.626], [6.28, 9.671, 19.972], [5.731, 4.067, 24.164], [6.587, 1.415, 18.701], [2.313, 10.094, 18.453], [3.735, 6.276, 19.922], [10.157, 8.145, 19.184], [6.56, 2.582, 23.244], [9.712, 3.018, 16.369], [4.279, 5.057, 15.345], [6.387, 6.882, 15.549], [9.269, 6.029, 15.176], [2.09, 5.985, 16.116], [1.113, 4.329, 18.08], [1.064, 0.905, 13.891], [5.966, 1.366, 13.944], [0.049, 4.94, 16.009], [6.768, 2.454, 16.126], [9.064, 2.819, 19.526], [4.455, 0.873, 15.725], [7.699, 6.245, 13.492], [0.695, 4.197, 14.12], [6.09, 9.487, 16.689], [9.066, 6.376, 19.826], [7.602, 6.269, 18.444], [0.103, 0.876, 15.976], [6.464, 10.084, 12.418], [9.907, 2.19, 12.384], [2.887, 8.07, 18.29]]}, "run_times": ["melt and quench of 2 cells with the learned potential PET-MAD, 64 runs (165 atoms): 2,070 to 5,464 s each on 4 vCPUs (AMD EPYC, Intel Xeon).", "r²SCAN relaxation, 128 runs (165 atoms): 116 to 907 s each on 16 vCPUs (AMD EPYC, Intel Xeon).", "HSE06 single point, 4 runs (165 atoms): 551 to 879 s each on 16 vCPUs (AMD EPYC, Intel Xeon)."]}